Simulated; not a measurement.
{"formula": "As2SeS2", "space_group": "P2_1/c", "property": "surface energy and band edges", "of": {"face": "(1 0 0)", "termination": "S, with As at 0.35 Å beneath it as cut"}, "method": {"name": "r²SCAN+rVV10 on a slab, with HSE06 for the band edges that are marked so", "program": "dft", "known_error": "In our tests on ten faces, ionisation energies were on average 0.4 eV off in HSE06 and 0.8 in r²SCAN, and up to 1.1 and 1.7 too low (MgO), and seven faces' affinities 0.3 and 0.4 eV off on average, and up to 0.9 and 1.2; the surface energy is untested."}, "notes": ["Layers, chains or molecules can stay where the learned potential left them, with forces under the limit, so the outer atoms' moves are unsure.", "The cut breaks no bond between nearest neighbours.", "The slab is bare and stoichiometric. A learned potential (PET-OMat) chose its cut and starting positions, from which r²SCAN+rVV10 relaxed it, with its middle held. A reconstruction may have been missed.", "The remaining notes are on the crystal's structure and ground state.", "The gap in r²SCAN+rVV10 is typically 20 to 30% too narrow, by our tests."], "caution": "The crystal's structure or ground state is in some doubt; see the notes after the results.", "values": {"surface_energy_J_per_m2": 0.18, "cleavage_energy_meV_per_A2": 21.9, "ionisation_energy_eV": 5.58, "electron_affinity_eV": 4.35, "ionisation_energy_hse06_eV": 5.89, "electron_affinity_hse06_eV": 4.1, "gap_at_face_eV": 1.23, "tensile_surface_stress_averaged_over_directions_N_per_m": 0.2, "outer_atoms_move_out_from_slab_middle_A": {"S": 0.11}}, "structure": {"cell": {"a": 4.483, "b": 9.458, "c": 11.921, "beta": 107.48}, "sites": [["As", "4e", 0.053, 0.1288, 0.2785], ["As", "4e", 0.2881, 0.673, 0.9833], ["Se", "4e", 0.1802, 0.0825, 0.6633], ["S", "4e", 0.0602, 0.7044, 0.5987], ["S", "4e", 0.3688, 0.6313, 0.3831]], "relaxed_in": "r²SCAN+rVV10", "starting_structure": "a calculated one from the Alexandria database", "slab": {"atoms": 100, "thickness_A": 21.4, "surface_cell": {"a": 9.46, "b": 11.92, "gamma": 90.0}}}, "ground_state": {"method": "r²SCAN+rVV10", "program": "dft", "energy_above_hull_meV_per_atom": 20, "magnetic_order": "none"}, "notes_on_the_results": {"notes": ["The remaining notes are on the crystal's structure and ground state.", "The crystal lies 20 meV per atom above another structure of this formula, one from our own calculations in space group P2_1/c too but with its atoms arranged differently."]}, "run_times": {"this_property": ["The learned potential PET-OMat, first guess at the structure, which DFT may not use (20 atoms): 10 s on 4 vCPUs (Intel Xeon).", "The learned potential PET-OMat, screening and relaxations of candidate slabs, 3 runs (at most 128 atoms): from 2.6 min (1 face) to 5.4 min (14 faces) on 16 vCPUs, summing to 11 min.", "r²SCAN+rVV10 relaxation in a fixed cell, 10 runs (4 k-points, cell with vacuum): from 52 s (60 atoms, 6 steps) to 8.1 min (100 atoms, 11 steps) on 16 vCPUs, summing to 34 min.", "r²SCAN+rVV10 single point, 3 runs: from 16 s (20 atoms, 28 k-points) to 66 s (60 atoms, 6 k-points, cell with vacuum) on 4 vCPUs, summing to 1.7 min.", "r²SCAN+rVV10 single point, 15 runs: from 9 s (20 atoms, 42 k-points) to 1.8 min (100 atoms, 6 k-points, cell with vacuum) on 16 vCPUs (AMD EPYC), summing to 12 min.", "r²SCAN+rVV10 single point with band energies, 6 runs: from 9 s (20 atoms, 45 k-points, bands at 1 k-point) to 3.7 min (100 atoms, 6 k-points, bands at 12 k-points, cell with vacuum) on 16 vCPUs (AMD EPYC), summing to 13 min.", "r²SCAN+rVV10 single point with band energies (20 atoms, 20 k-points, bands at 1 k-point): 15 s on 4 vCPUs (AMD EPYC).", "HSE06 single point with band energies (20 atoms, 45 k-points, bands at 2 k-points): 35 s on 32 vCPUs (AMD EPYC).", "HSE06 single point, 5 runs (60 atoms, cell with vacuum): from 42 min (2 k-points) to 4.0 h (4 k-points) on 32 vCPUs (AMD EPYC), summing to 10 h.", "Together these used 347 vCPU-hours.", "These runs were for 5 cuts of its faces together."]}}